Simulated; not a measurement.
{"formula": "CoOs2F12", "space_group": "P-1", "property": "effective masses", "method": {"name": "r²SCAN+U+rVV10 without spin–orbit coupling or phonons, as the bare bands' conductivity masses, averaged over each edge's carriers at 300 K", "program": "The DFT code and BoltzTraP2 26.3.1"}, "notes": ["A carrier's mass is the harmonic mean over directions.", "The distance to the next band is the least at one k-point, among the states within 0.1 eV of the edge.", "Spin–orbit coupling on its heavy atoms can change the masses markedly.", "The moments are held in their order, which a real crystal may have lost at 300 K. Another order, even of nearly the same energy, can halve or double a heavy mass.", "Values are capped at 50 mₑ. A heavier mass is only rough, and the interpolation's noise can make it far too light.", "These masses can depend strongly on the U, and with the same U two codes differed by a quarter in one of our tests. Real carriers in such a crystal may hop as small polarons, which are left out.", "The remaining notes are on the crystal's structure and ground state.", "With spin–orbit coupling a gap in r²SCAN+U+rVV10 is usually too narrow, so it needn't be nearer the real one than the gap without.", "The magnetic orders were compared without spin–orbit coupling, which is strong on Os, and can change which is lowest.", "r²SCAN+U+rVV10 can choose the wrong magnetic order, or give one to a crystal that really has none."], "caution": "Some of these results are doubtful; see the notes after them.", "values": {"electron_mass_mₑ": 24, "electron_masses_by_direction_mₑ": {"at 11° from a": 12, "at 17° from b": 22, "normal to the ab plane": "over 50"}, "electron_mass_within_layers_mₑ": 16, "electron_density_of_states_mass_mₑ": 18, "effective_density_of_conduction_states_at_300_K_per_cm3": 1.8e+21, "distance_to_the_next_conduction_band_of_its_spin_eV": 0.01, "hole_mass_mₑ": 17, "hole_masses_by_direction_mₑ": {"at 7° from a": 7.3, "at 19° from the normal to the ac plane": 28, "normal to the ab plane": "over 50"}, "hole_mass_within_layers_mₑ": 12, "hole_density_of_states_mass_mₑ": 11, "effective_density_of_valence_states_at_300_K_per_cm3": 9.8e+20, "distance_to_the_next_valence_band_of_its_spin_eV": 0.0}, "structure": {"cell": {"a": 4.933, "b": 5.366, "c": 8.479, "alpha": 74.45, "beta": 89.8, "gamma": 62.81}, "sites": [["Co", "1a", 0, 0, 0], ["Os", "2i", 0.2554, 0.5053, 0.7405], ["F", "2i", 0.0183, 0.2591, 0.1303], ["F", "2i", 0.0275, 0.2611, 0.4461], ["F", "2i", 0.0572, 0.2582, 0.794], ["F", "2i", 0.4451, 0.7386, 0.7071], ["F", "2i", 0.4631, 0.7443, 0.0546], ["F", "2i", 0.4761, 0.7397, 0.3686]], "relaxed_in": "r²SCAN+U+rVV10 (U = 2.3 eV on Co)", "starting_structure": "a guess, made by putting other elements into another crystal's structure, and relaxing or resizing it with learned potentials"}, "ground_state": {"method": "r²SCAN+U+rVV10", "program": "dft", "energy_above_hull_meV_per_atom": 0, "magnetic_order": "antiferromagnetic"}, "notes_on_the_results": {"notes": ["Electrons: 12.2 mₑ at 11° from a, 22.2 at 17° from b and over 37000 normal to the ab plane, with a harmonic mean of 23.6. Within the layers the mass runs from 12.2 mₑ at 11° from a to 22.2 at 17° from b, with a harmonic mean of 15.7. Their density-of-states mass, with all bands and valleys, is 17.5 mₑ. At the edge's own wavevector, the next band of its spin lies 0.02 eV higher. Among the states within 0.1 eV of the edge, that vertical distance falls to about 0.01 eV.", "Holes: 7.32 mₑ at 7° from a, 28.5 at 19° from the normal to the ac plane and over 9100 normal to the ab plane, with a harmonic mean of 17.5. Within the layers the mass runs from 7.32 mₑ at 7° from a to 28.5 at 19° from the normal to the ac plane, with a harmonic mean of 11.6. Their density-of-states mass, with all bands and valleys, is 11.5 mₑ. At the edge's own wavevector, the next band of its spin lies 0.09 eV lower. Among the states within 0.1 eV of the edge, that vertical distance falls to zero.", "The magnetic cell is twice as large as the crystal's primitive cell. That folds the bands, so the next band can be the same one, brought from another wavevector.", "The remaining notes are on the crystal's structure and ground state.", "The ground state's band edges weren't searched for again with spin–orbit coupling, so its gap with that may be too wide.", "The crystal has moments on Os, which has no U, and in our tests on such compounds the gap in r²SCAN+U+rVV10 was typically a third of HSE06's."], "on_the_method": {"known_error": "We have no test on magnets or on bands as narrow as its electrons' and holes', whose masses depend strongly on the functional and the U, and whose real carriers often hop as small polarons."}}, "run_times": {"this_property": ["r²SCAN+U+rVV10 single point with band energies, 5 runs (30 atoms, 112 k-points, spin-polarised): from 30 s (bands at 82 k-points) to 90 s (bands at 320 k-points) on 16 vCPUs, summing to 5.3 min.", "BoltzTraP2, band interpolation and Boltzmann transport (30 atoms, 24 bands, 351 irreducible k-points): 10 s on 4 vCPUs (AMD EPYC).", "Together these used 86 vCPU-minutes."]}}